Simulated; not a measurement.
{"formula": "Y4TiSi2O9F6", "space_group": "Cmcm", "property": "phonon spectrum", "method": {"name": "harmonic phonons by finite displacements in r²SCAN", "program": "The DFT code for the forces and phonopy 4.13 for the interpolation, with our own scripts for the force constants and sums", "known_error": "In our tests of r²SCAN on insulators without moments, the highest optical frequency at Γ, without any longitudinal shift, was typically 1.3% from the measured one (91 crystals) and the entropy at 298 K 1.2% (62), with nine in ten within about 6 and 4%, but one soft polar mode was 30% too low."}, "notes": ["The force constants are from frozen waves at 6 distinct wavevectors, on a superlattice that is at least 14 Å across.", "The LO–TO splitting is from Born charges and ε∞ found by perturbation theory with r²SCAN.", "The optical frequencies at Γ are without the shift of the longitudinal modes.", "The sums over the modes are given whether or not the crystal survives to each temperature, and leave out anharmonicity and thermal expansion.", "An instability between the calculated wavevectors could be missed, as could a weak one to a uniform strain.", "The Debye temperature is that of a Debye spectrum with the same mean frequency, and can lie far from the usual one, which rests on the sound waves.", "The dispersion's lines are in the reciprocal axes of the conventional cell, and run from Γ up to the wave that doubles the primitive cell. A point with * is interpolated, which is least sure for the lowest branches, and can make a real mode imaginary. At ζ = 0 the longitudinal modes have their shift for that direction. Only the lowest and the highest modes are listed, and … stands for the rest.", "Wavevectors q are in the reciprocal axes of the conventional cell.", "The remaining notes are on the crystal's structure and ground state.", "In a wide-gap oxide of Ti, V, Nb, Ta, Mo or W, the gap in r²SCAN is typically 0 to 15% below the measured edge of absorption, by our tests."], "values": {"has_imaginary_modes": false, "highest_frequency_cm-1": 1005, "optical_frequencies_at_gamma_cm-1": [82, 94, 97, 98, 116, 117, 119, 122, 123, 123, 133, 134, 136, 140, 142, 142, 143, 144, 145, 156, 158, 166, 171, 174, 193, 194, 194, 196, 198, 203, 210, 213, 214, 214, 217, 217, 223, 226, 228, 229, 239, 240, 240, 246, 251, 261, 262, 264, 265, 266, 269, 271, 286, 286, 290, 295, 298, 301, 306, 309, 312, 314, 318, 319, 320, 329, 333, 337, 340, 341, 346, 357, 363, 363, 363, 367, 370, 375, 380, 384, 386, 391, 395, 396, 397, 412, 424, 425, 431, 432, 447, 450, 455, 457, 460, 463, 495, 498, 516, 526, 536, 544, 547, 549, 558, 559, 561, 565, 573, 580, 606, 616, 745, 825, 834, 837, 847, 848, 859, 868, 878, 882, 917, 927, 930, 942, 944, 990, 993], "highest_longitudinal_frequency_at_gamma_cm-1": 1001, "frequencies_at_zone_boundary_cm-1": {"q = (1, 0, 0)": [39, 42, 71, 87, 96, 100, 106, 106, 110, 113, 116, 121, 121, 125, 125, 139, 144, 146, 146, 149, 150, 150, 152, 169, 171, 176, 182, 186, 192, 194, 197, 201, 202, 208, 210, 210, 217, 219, 220, 220, 226, 229, 230, 234, 235, 239, 248, 252, 257, 260, 263, 269, 273, 273, 276, 283, 290, 292, 295, 299, 303, 303, 306, 314, 316, 321, 322, 328, 329, 334, 337, 339, 339, 347, 350, 359, 361, 362, 369, 371, 381, 386, 387, 388, 391, 396, 400, 406, 410, 416, 429, 432, 434, 438, 455, 459, 469, 481, 485, 513, 518, 521, 524, 527, 539, 548, 549, 556, 565, 572, 574, 577, 588, 608, 618, 745, 826, 834, 847, 851, 854, 868, 871, 879, 909, 918, 925, 928, 944, 959, 1000, 1001], "q = (1/2, 1/2, 0)": [56, 69, 79, 81, 84, 94, 100, 103, 110, 115, 121, 126, 128, 130, 131, 136, 137, 138, 151, 153, 153, 156, 162, 167, 172, 175, 177, 177, 180, 190, 195, 195, 198, 203, 204, 208, 213, 217, 223, 223, 225, 227, 229, 235, 237, 243, 244, 256, 262, 263, 263, 269, 270, 273, 274, 278, 288, 291, 296, 296, 308, 312, 312, 316, 319, 321, 322, 322, 329, 334, 337, 338, 341, 342, 347, 352, 360, 366, 370, 380, 381, 385, 386, 393, 397, 397, 402, 410, 417, 421, 431, 431, 431, 445, 455, 462, 467, 475, 483, 502, 512, 517, 528, 531, 537, 539, 545, 555, 559, 566, 569, 574, 587, 606, 632, 745, 826, 834, 847, 848, 852, 856, 875, 880, 886, 892, 943, 944, 968, 972, 987, 997], "q = (0, 0, 1/2)": [64, 64, 81, 81, 107, 107, 118, 118, 120, 120, 125, 125, 129, 129, 131, 131, 151, 151, 154, 154, 156, 156, 162, 162, 167, 167, 184, 184, 189, 189, 192, 192, 208, 208, 209, 209, 211, 211, 215, 215, 226, 226, 237, 237, 242, 242, 255, 255, 262, 262, 278, 278, 278, 278, 279, 279, 293, 293, 298, 298, 300, 300, 304, 304, 322, 322, 328, 328, 335, 335, 338, 338, 347, 347, 355, 355, 363, 363, 375, 375, 384, 384, 395, 395, 400, 400, 407, 407, 429, 429, 434, 434, 448, 448, 452, 452, 455, 455, 463, 463, 505, 505, 534, 534, 542, 542, 557, 557, 571, 571, 573, 573, 582, 582, 721, 721, 831, 831, 845, 845, 870, 870, 876, 876, 919, 919, 928, 928, 954, 954, 990, 990], "q = (1, 0, 1/2)": [77, 77, 102, 102, 105, 105, 114, 114, 116, 116, 118, 118, 119, 119, 134, 134, 148, 148, 154, 154, 155, 155, 165, 165, 177, 177, 180, 180, 185, 185, 197, 197, 209, 209, 215, 215, 217, 217, 221, 221, 227, 227, 236, 236, 242, 242, 245, 245, 253, 253, 271, 271, 279, 279, 283, 283, 293, 293, 294, 294, 310, 310, 313, 313, 323, 323, 325, 325, 327, 327, 340, 340, 344, 344, 351, 351, 368, 368, 379, 379, 380, 380, 397, 397, 399, 399, 399, 399, 422, 422, 428, 428, 431, 431, 462, 462, 466, 466, 476, 476, 503, 503, 523, 523, 554, 554, 568, 568, 569, 569, 576, 576, 577, 577, 712, 712, 829, 829, 852, 852, 868, 868, 877, 877, 912, 912, 926, 926, 952, 952, 1001, 1001], "q = (1/2, 1/2, 1/2)": [91, 91, 100, 100, 102, 102, 116, 116, 117, 117, 122, 122, 129, 129, 133, 133, 142, 142, 154, 154, 162, 162, 165, 165, 171, 171, 181, 181, 190, 190, 195, 195, 197, 197, 204, 204, 212, 212, 218, 218, 227, 227, 233, 233, 245, 245, 255, 255, 266, 266, 274, 274, 275, 275, 280, 280, 284, 284, 294, 294, 306, 306, 317, 317, 320, 320, 324, 324, 332, 332, 337, 337, 340, 340, 354, 354, 367, 367, 378, 378, 383, 383, 392, 392, 399, 399, 414, 414, 429, 429, 430, 430, 435, 435, 450, 450, 465, 465, 478, 478, 502, 502, 533, 533, 540, 540, 562, 562, 564, 564, 575, 575, 585, 585, 716, 716, 830, 830, 855, 855, 861, 861, 882, 882, 885, 885, 947, 947, 972, 972, 984, 984]}, "dispersion_cm-1": {"(ζ, 0, 0)": {"ζ = 0": [0, 0, 0, 82, 94, 97, 98, 116, 117, 119, 122, 123, 123, 133, 134, 136, 140, "…", 942, 944, 946, 990, 993], "ζ = 1/2*": [28, 35, 76, 86, 92, 96, 97, 116, 117, 117, 118, 121, 122, 122, 127, "…", 928, 944, 957, 995, 997], "ζ = 1": [39, 42, 71, 87, 96, 100, 106, 107, 110, 113, 116, 121, 121, 125, 125, "…", 928, 944, 959, 1000, 1001]}, "(0, ζ, 0)": {"ζ = 0": [0, 0, 0, 82, 94, 97, 98, 116, 117, 119, 122, 123, 126, 134, 135, 136, 140, "…", 942, 944, 989, 993, 1001], "ζ = 1/2*": [52, 53, 71, 77, 98, 98, 104, 107, 107, 111, 119, 122, 122, 128, 136, "…", 944, 965, 975, 979, 1005], "ζ = 1": [39, 42, 71, 87, 96, 100, 106, 107, 110, 113, 116, 121, 121, 125, 125, "…", 928, 944, 959, 1000, 1001]}, "(0, 0, ζ)": {"ζ = 0": [0, 0, 0, 82, 94, 97, 98, 116, 117, 119, 122, 123, 123, 133, 136, 140, 141, "…", 931, 942, 944, 989, 993], "ζ = 1/4*": [34, 42, 85, 87, 100, 103, 107, 110, 114, 120, 124, 127, 127, 130, 130, "…", 929, 948, 950, 989, 992], "ζ = 1/2": [64, 64, 81, 81, 107, 107, 118, 118, 120, 120, 125, 125, 129, 129, 131, 131, 151, 151, 154, 154, 155, 155, 162, 162, 167, 167, 184, 184, 189, 189, "…", 876, 876, 919, 919, 929, 929, 954, 954, 990, 990]}}, "density_of_states": {"bin_width_cm-1": 100, "percent_of_modes": [4, 21, 21, 20, 11, 10, 1, 1, 7, 5, 0]}, "mean_frequency_cm-1": 380, "mean_frequency_by_element_cm-1": {"Y": 195, "Ti": 323, "Si": 582, "O": 488, "F": 285}, "debye_temperature_of_the_mean_frequency_K": 730, "widest_gap_cm-1": 79, "branch_groups": [{"branches": 116, "range_cm-1": [0, 746], "kinetic_energy_percent": {"O": 37, "F": 31, "Y": 21}}, {"branches": 16, "range_cm-1": [825, 1005], "kinetic_energy_percent": {"O": 69, "Si": 30}}], "zero_point_energy_meV_per_atom": 70.7, "vibrational_free_energy_meV_per_atom": {"50 K": 71, "100 K": 69, "200 K": 61, "298 K": 46, "600 K": -38, "1000 K": -202}, "vibrational_entropy_J_per_K_mol_atoms": {"50 K": 0.9, "100 K": 4.1, "200 K": 11.8, "298 K": 18.6, "600 K": 33.3, "1000 K": 45.3}, "isochoric_heat_capacity_J_per_K_mol_atoms": {"50 K": 2.3, "100 K": 7.5, "200 K": 14.9, "298 K": 18.7, "600 K": 22.8, "1000 K": 24.1}, "isochoric_specific_heat_at_298_K_J_per_g_K": 0.572, "mean_on_site_force_constant_N_per_m": {"Y": 248, "Ti": 370, "Si": 704, "O": 282, "F": 108}, "rms_displacement_along_one_axis_at_298_K_Å": {"Y": 0.067, "Ti": 0.064, "Si": 0.062, "O": 0.078, "F": 0.106}, "rms_displacement_along_one_axis_at_0_K_Å": {"Y": 0.035, "Ti": 0.038, "Si": 0.04, "O": 0.054, "F": 0.063}, "rms_displacement_by_axis_at_298_K_Å": {"Y": {"a": 0.066, "b": 0.065, "c": 0.069}, "Ti": {"a": 0.065, "b": 0.069, "c": 0.058}, "Si": {"a": 0.06, "b": 0.058, "c": 0.067}, "O": {"a": 0.076, "b": 0.074, "c": 0.084}, "F": {"a": 0.109, "b": 0.098, "c": 0.11}}}, "structure": {"cell": {"a": 14.89, "b": 10.583, "c": 7.05}, "sites": [["Y", "8g", 0.1301, 0.2071, 0.25], ["Y", "8g", 0.1462, 0.5645, 0.25], ["Ti", "4a", 0, 0, 0], ["Si", "8g", 0.157, 0.8797, 0.25], ["O", "4c", 0, 0.0631, 0.25], ["O", "8g", 0.2086, 0.0147, 0.25], ["O", "8g", 0.2189, 0.7533, 0.25], ["O", "16h", 0.0942, 0.1268, 0.5573], ["F", "4c", 0, 0.3042, 0.25], ["F", "4c", 0, 0.5898, 0.25], ["F", "16h", 0.1417, 0.3873, 0.0618]], "relaxed_in": "r²SCAN", "starting_structure": "a calculated one from the Materials Project"}, "ground_state": {"method": "r²SCAN", "program": "dft", "energy_above_hull_meV_per_atom": 0, "magnetic_order": "none"}, "notes_on_the_results": {"notes": ["The zone's boundary is listed only where a wave doubles the cell. The softest mode there has 39% of its kinetic energy on Y, 28% on F and 18% on O, and moves the atoms mostly along c. F moves furthest."]}, "run_times": {"this_property": ["r²SCAN single point, 174 runs: from 20 s (44 atoms, 48 k-points) to 86 s (88 atoms, 24 k-points) on 16 vCPUs (AMD EPYC), summing to 3.0 h.", "r²SCAN DFPT permittivity and Born charges with their ground state (44 atoms, 24 k-points, further k-points of its own for the field's response): 44 s on 16 vCPUs (AMD EPYC).", "phonopy, phonon spectrum and thermal properties from given force constants (44 atoms): 12 s on 4 vCPUs (AMD EPYC).", "phonopy, phonon density of states from given force constants (44 atoms): 5 s on 4 vCPUs (AMD EPYC).", "phonopy, phonon dispersion from given force constants (44 atoms): 3 s on 4 vCPUs (AMD EPYC).", "Together these used 48 vCPU-hours."]}}